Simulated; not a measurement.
{"formula": "YAgSe2", "space_group": "P2_12_12_1", "property": "orbital make-up of the electronic states", "method": {"name": "r²SCAN, with Löwdin's projections of the states", "program": "our DFT code", "known_error": "In our tests on 61 crystals, our DFT code and VASP agreed within 0.05 eV on a centre and 1 point on a share nine times in ten, but another choice of orbitals often changes a share by 10 to 60% of itself, and typically moves a centre by 0.1 eV, or by 0.3 for an early metal's d and 0.7 for a metal's p."}, "notes": ["Our DFT code projects the states on free atoms' orbitals, made orthogonal by Löwdin's method, and our own script averages over energy, so counts and shares are approximate.", "A shell's centre is the mean energy of the middle 80% of its filled states, over all its element's atoms, and its marks are the means around their 10% and 90% points. Its count includes its share of the bonds, so a formally empty shell has one too.", "Energies are from the valence-band top, and states are counted down to −12 eV, or −17 for Y 4d and Se 4p. A shell may have gaps between its marks, so its centre is a mean and needn't be a level. Weight in a distant band can pull a mark far out, and the centre too.", "The shares of the highest filled and the lowest empty state are means over any states that are degenerate with them. Those within 0.3 eV can differ, since a flatter band nearby can outweigh that state.", "The rest of the states lies in shells that aren't named, such as most elements' outer s, or in no orbital, as between the atoms. Most metals' empty p shells aren't projected on, so their neighbours' counts and shares take in part of that weight.", "The d shell of Y is wide enough to take in part of the neighbours' states, so its weight in the filled states can be too high.", "These states are calculated without spin–orbit coupling, which would split Se 4p.", "The remaining notes are on the crystal's structure and ground state.", "A real form can lie above another if it is made at high pressure or temperature. DFT can also misrank two forms, as r²SCAN puts rutile above anatase, and hcp Co above bcc.", "r²SCAN puts Cu's and Ag's filled d levels too high, so such a compound's gap is typically 0.6 to 1.1 eV too narrow, and can close."], "values": {"filled_shells": {"Ag 4d": {"electrons_per_atom": 9.8, "centre_eV": -3.56, "lower_mark_eV": -4.5, "upper_mark_eV": -1.9}, "Y 4d": {"electrons_per_atom": 1.8, "centre_eV": null, "lower_mark_eV": null, "upper_mark_eV": -1.3}, "Se 4p": {"electrons_per_atom": 4.8, "centre_eV": -2.66, "lower_mark_eV": -4.5, "upper_mark_eV": -0.9}}, "shares_within_0.3_eV_of_the_valence_band_top_percent": {"Se 4p": 74, "Ag 4d": 20, "Y 4d": 3, "the rest": 3}, "shares_within_0.3_eV_of_the_conduction_band_bottom_percent": {"Y 4d": 73, "Se 4p": 7, "Ag 4d": 1, "the rest": 19}, "shares_of_the_highest_filled_state_percent": {"Se 4p": 77, "Ag 4d": 20, "Y 4d": 1, "the rest": 2}, "shares_of_the_lowest_empty_state_percent": {"Y 4d": 68, "Se 4p": 7, "Ag 4d": 1, "the rest": 25}}, "structure": {"cell": {"a": 4.243, "b": 6.821, "c": 13.787}, "sites": [["Ag", "4a", 0.005, 0.2051, 0.3743], ["Y", "4a", 0.2302, 0.7055, 0.3725], ["Se", "4a", 0.2305, 0.5905, 0.7262], ["Se", "4a", 0.2349, 0.991, 0.5258]], "relaxed_in": "r²SCAN", "starting_structure": "a calculated one from the Materials Project"}, "ground_state": {"method": "r²SCAN", "program": "our DFT code", "energy_above_hull_meV_per_atom": 10, "magnetic_order": "none"}, "notes_on_the_results": {"notes": ["Part of Y 4d lies far down, among the s bands, which pull its lower mark down to −11.2 eV, and can pull its centre too, which comes out at −3.51 eV, so neither is given as a value.", "The remaining notes are on the crystal's structure and ground state.", "The crystal lies 10 meV per atom above another structure of this formula, one built by analogy with a form of YAgTe₂, in space group P-42_1m."]}, "run_times": {"this_property": ["Our DFT code, r²SCAN single point with density of states (16 atoms, 72 k-points, 416-point k-mesh for the density of states): 71 s on 16 vCPUs (AMD EPYC)."]}}